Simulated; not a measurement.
{"formula": "Ni5Pt", "space_group": "Amm2", "property": "plasma frequency and Fermi velocity", "method": {"name": "r²SCAN", "program": "The DFT code and BoltzTraP2 26.3.1", "known_error": "In our tests on 28 metals, its plasma frequencies missed the measured ones by 13% in the median and were mostly too high, most of all in the magnets Fe and FeSn, at 1.7 and 2.6 times the measured."}, "notes": ["BoltzTraP2 interpolated the bands from 468 irreducible k-points. The sums over the Fermi surface are at 300 K, without spin–orbit coupling. The plasma frequency is Drude's, unscreened. All electrons are taken to have one mean free path λ, which isn't calculated. Correlations that make electrons heavier are left out.", "These are the figures of the magnetic order that is given, and can change much with that order.", "The remaining notes are on the crystal's structure and ground state.", "r²SCAN can give a metal moments that are too large, or that the real one lacks, and can choose the wrong order."], "caution": "The crystal's structure or ground state is in some doubt; see the notes after the results.", "values": {"plasma_frequency_eV": 5.63, "rms_fermi_velocity_1e5_m_per_s": 3.4, "resistivity_times_mean_free_path_1e-16_ohm_m2": 7.33, "lowest_plasma_frequency_eV": 5.08, "highest_plasma_frequency_eV": 6.32, "resistivity_times_mean_free_path_along_best_axis_1e-16_ohm_m2": 5.48, "resistivity_times_mean_free_path_along_worst_axis_1e-16_ohm_m2": 9.0, "spin_polarisation_of_current_percent": 49}, "structure": {"cell": {"a": 4.144, "b": 2.582, "c": 12.954}, "sites": [["Ni", "2a", 0, 0, 0], ["Ni", "2a", 0, 0, 0.3257], ["Ni", "2a", 0, 0, 0.6606], ["Ni", "2b", 0.5, 0, 0.2098], ["Ni", "2b", 0.5, 0, 0.5547], ["Pt", "2b", 0.5, 0, 0.8819]], "relaxed_in": "r²SCAN", "starting_structure": "a calculated one from the Alexandria database"}, "ground_state": {"method": "r²SCAN", "program": "dft", "energy_above_hull_meV_per_atom": 81, "magnetic_order": "ferromagnetic"}, "notes_on_the_results": {"notes": ["The plasma frequency is 6.32 eV along b, 5.43 along c and 5.08 along a, with a root mean square of 5.63.", "The resistivity times λ is 5.48 × 10⁻¹⁶ Ω m² along b, 8.63 along c and 9.00 along a, with a harmonic mean of 7.33.", "The mean plasma frequency is 4.87 eV for the majority spin and 2.84 eV for the minority spin, which add in squares. In these sums the two spins have 0.15 and 1.06 states per eV and atom, with root-mean-square velocities of 8.44 and 1.83 × 10⁵ m/s. With one relaxation time, the current's spin polarisation is 49%, in favour of the majority spin.", "The remaining notes are on the crystal's structure and ground state.", "Another structure of this formula, one from Alexandria in space group Cmmm, lies 73 meV per atom below the crystal."]}, "run_times": {"this_property": ["r²SCAN single point with band energies, 3 runs (6 atoms, 1,260 k-points, spin-polarised): from 26 s (bands at 190 k-points) to 36 s (bands at 320 k-points) on 16 vCPUs (AMD EPYC), summing to 97 s.", "BoltzTraP2, band interpolation and Boltzmann transport, 2 runs (6 atoms, 20 bands): 32 s (468 irreducible k-points) and 40 s (190 irreducible k-points) on 4 vCPUs (Intel Xeon).", "Together these used 31 vCPU-minutes."]}}